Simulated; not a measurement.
{"formula": "Li3BO3", "space_group": "P2_1/c", "property": "band gap", "method": {"name": "HSE06, without phonons or spin–orbit coupling, but for the values that name the coupling", "program": "dft"}, "values": {"band_gap_eV": 7.27, "gap_type": "direct", "valence_top_at": "Γ", "conduction_bottom_at": "Γ", "least_direct_gap_eV": 7.27, "band_gap_with_spin_orbit_eV": 7.27}, "structure": {"cell": {"a": 3.24, "b": 9.143, "c": 8.272, "beta": 101}, "sites": [["Li", "4e", 0.0087, 0.2324, 0.4826], ["Li", "4e", 0.2239, 0.0231, 0.8879], ["Li", "4e", 0.4076, 0.5729, 0.8671], ["B", "4e", 0.302, 0.1861, 0.2458], ["O", "4e", 0.1363, 0.1736, 0.7215], ["O", "4e", 0.2725, 0.0935, 0.1118], ["O", "4e", 0.4728, 0.1375, 0.4015]], "relaxed_in": "r²SCAN", "starting_structure": "a measured one from the Crystallography Open Database"}, "ground_state": {"method": "r²SCAN", "program": "dft", "energy_above_hull_meV_per_atom": 0, "band_gap_eV": 6.13, "magnetic_order": "none"}, "notes_on_the_results": {"notes": ["Spin–orbit coupling doesn't change the gap in r²SCAN on this structure, and so is taken not to change HSE06's."], "on_the_method": {"known_error": "In our tests on 19 crystals other than halides to which it gave over 6 eV, HSE06 missed the measured gap, mostly an edge of absorption, by 0.65 eV on average, and was usually too narrow."}}, "run_times": {"this_property": ["HSE06 single point with band energies (28 atoms, 20 k-points, bands at 6 k-points): 11 s on 16 vCPUs (AMD EPYC).", "r²SCAN+SOC single point with band energies (28 atoms, 48 k-points, with a search for the band edges over many further k-points): 8 s on 16 vCPUs (AMD EPYC).", "Together these used 5.1 vCPU-minutes.", "Of these, the runs added for a study of the band edges with spin–orbit coupling (methods run: r²SCAN+SOC) used 2.1 vCPU-minutes.", "A calculation may also rest on runs that weren't added for it."]}}